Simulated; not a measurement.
{"material": "amorphous In₇₇Sn₂₃ oxide", "nominal_atomic_percent": {"In": 29.45, "O": 61.76, "Sn": 8.8}, "how_its_cells_were_made": "The learned potential PET-MAD-S 1.6 cooled 6 melts of about 102 atoms (starting temperature 3500 to 3700 K) at 78 to 240 K/ps, with its pressure corrected to DFT's, to 45% of their starting temperature, and then to 300 K in a few ps. VASP, in r²SCAN+rVV10 without spin, then relaxed each glass's atoms and volume at 0 K. Springs kept the hot anions from pairing. So fast a quench leaves more disorder than a real glass has, and the composition may really crystallise or unmix.", "cell": "Number 3 of 6. One cell's values scatter about the glass's.", "atoms_in_the_cell": {"In": 30, "O": 63, "Sn": 9}, "structure": {"method": "A learned potential's quench, last relaxed in r²SCAN+rVV10 by our DFT code.", "cubic_cell_side_angstrom": 11.07, "positions_angstrom": {"In": [[8.87, 4.33, 4.49], [0.8, 1.41, 4.33], [0.65, 5.61, 3.96], [8.09, 4.14, 7.7], [9.15, 0.74, 10.37], [1.74, 4.09, 9.86], [9.13, 9.36, 8.02], [8.93, 6.95, 6.03], [0.5, 3.76, 6.72], [6.17, 4.86, 2.64], [8.54, 1.64, 2.39], [6.4, 0.18, 8.32], [6.23, 9.49, 3.65], [5.74, 8.11, 6.82], [3.64, 3.36, 1.14], [0.93, 1.03, 0.74], [11.03, 6.71, 8.67], [5.03, 5.63, 10.14], [0.77, 9.17, 3.08], [5.48, 8.15, 0.9], [3.77, 0.08, 6.13], [2.18, 6.76, 0.67], [6.52, 1.6, 4.97], [8.46, 6.34, 10.43], [3.12, 8.92, 9.15], [3.56, 0.04, 2.86], [4.59, 3.1, 7.97], [9.35, 1.35, 7.19], [1.24, 8.72, 6.02], [10.5, 4.11, 0.95]], "O": [[1.9, 6.81, 5.56], [9.66, 7.25, 0.95], [10.65, 7.41, 3.72], [0.23, 10.18, 4.91], [10.48, 0.12, 8.53], [5.43, 10.16, 6.9], [0.68, 2.73, 8.71], [10.48, 5.41, 5.67], [3.78, 1.22, 1.09], [5.72, 1.77, 9.48], [9.48, 3.21, 6.38], [9.77, 9.63, 2.62], [4.59, 9.45, 2.23], [4.94, 6.57, 2.35], [1.32, 8.58, 1.2], [3.41, 1.23, 7.9], [7.93, 5.89, 3.19], [0.53, 1.54, 6.42], [1.21, 8.14, 9.66], [0.46, 5.57, 10.82], [7.56, 0.15, 3.7], [8.78, 10.61, 6.35], [5.07, 0.09, 4.39], [3.51, 2.91, 9.92], [5.27, 8.02, 4.82], [7.2, 1.68, 6.94], [1.45, 0.2, 2.58], [4.67, 10.23, 9.69], [1.48, 3.08, 0.81], [7.64, 7.91, 7.44], [8.25, 8.5, 4.61], [7.37, 3.06, 3.57], [3.86, 7.62, 10.68], [3.78, 7.71, 7.51], [1.97, 0.3, 10.06], [1.43, 3.6, 4.42], [10.54, 8.05, 7.01], [7.2, 8.61, 2.0], [6.55, 4.31, 9.1], [2.22, 6.31, 2.75], [2.16, 10.09, 7.34], [5.72, 4.05, 0.67], [7.48, 1.42, 0.62], [10.57, 10.6, 0.18], [6.53, 6.95, 10.6], [3.23, 5.11, 0.03], [10.33, 4.32, 2.97], [4.05, 5.48, 5.09], [9.85, 1.28, 3.99], [1.43, 5.42, 8.1], [4.98, 2.7, 5.9], [2.71, 3.79, 6.71], [7.94, 10.45, 9.34], [8.6, 2.41, 9.18], [9.29, 5.57, 8.64], [9.58, 8.08, 9.63], [7.64, 5.27, 5.98], [2.62, 8.98, 4.2], [8.49, 4.43, 0.31], [4.37, 5.17, 8.23], [4.42, 3.55, 3.07], [2.87, 1.33, 4.63], [10.09, 2.0, 0.92]], "Sn": [[3.07, 5.86, 6.91], [1.31, 0.84, 8.17], [10.8, 8.69, 0.01], [3.43, 3.43, 4.81], [8.84, 7.68, 2.75], [7.15, 3.07, 10.57], [3.93, 0.94, 10.15], [3.69, 7.16, 3.89], [9.3, 10.36, 4.45]]}}, "density": {"method": "The volume that VASP's r²SCAN+rVV10 gave after the learned potential's quench.", "known_error": "It was 4% from the measured density (root mean square) in 45 oxide glasses and dense films.", "g_per_cm3": 6.76}, "thermal_conductivity": {"method": "Calculated by the harmonic theory of Allen and Feldman, in r²SCAN+rVV10 without spin, by our plane-wave PAW DFT code. That relaxed the cell's atoms again at its volume, to 0.003 eV/Å, and found its force constants by perturbation theory, at 500 eV and Γ. They were interpolated to 4×4×4 wavevectors, with the long-ranged forces of the Born charges. A mode's diffusivity sums its couplings to the others by the heat flux, and we gave that sum's delta function a Gaussian's standard deviation of 1 meV, which is four spacings of the lower half of the modes. The modes have Bose–Einstein statistics, and the structure is frozen at every temperature. Anharmonicity, the long free paths of sound waves, any electrons' heat and a film's interfaces are left out.", "known_error": "It usually reads low, and it failed its check on films. For about 55 bulk oxide glasses at room temperature, it gave a median 0.8 of the measured value, and 0.65 to 1.1 for eight in ten. About a quarter of those were measured as diffusivities, which we multiplied by our own heat capacities. For 19 oxide and nitride films the median was 0.8 too, but that range was 0.5 to 1.6, and it predicted the changes between one laboratory's films no better than assuming none. In–Zn and In–Ga–Zn oxides read 0.45 to 0.75, and no oxide of Hf or Zr could be checked. Other temperatures are nearly unchecked, and the cold values can be much lower still, as Si₃N₄'s was at 100 K.", "at_300_k_w_per_m_k": 0.772, "along_x_y_and_z_at_300_k_w_per_m_k": [0.824, 0.744, 0.747], "by_temperature_w_per_m_k": {"100 K": 0.436, "150 K": 0.569, "200 K": 0.663, "250 K": 0.727, "300 K": 0.772, "400 K": 0.826, "500 K": 0.855, "600 K": 0.872}}, "dielectric_response": {"method": "Perturbation theory in r²SCAN+rVV10 by our DFT code, on a shifted 2×2×2 mesh, with the ions' part from the harmonic modes at Γ. One soft mode can dominate that part in a cell.", "known_error": "These weren't themselves checked against measurements. In 356 oxide cells both constants were a median 2% above those of a method in VASP, whose static constant erred by about 25% against measured oxides. That one was 1.6 to 1.8 times too high for five of nine films with much La or Zr, and only 0.4 to 0.6 of the four highest measured constants, those of Nb₂O₅, SrTa₂O₆, LaLuO₃ and a bismuth borate.", "electronic_dielectric_constant": 4.39, "static_dielectric_constant": 15.4, "mean_born_charges_e": {"In": 3.28, "O": -2.13, "Sn": 3.97}}, "notes_on_the_results": {"remarks": ["2 of the 6 melts showed Bragg peaks at first, and ended amorphous only when cooled again, faster."]}, "run_times": ["r²SCAN+rVV10 relaxation, perturbation theory with a field and Allen–Feldman sums in our DFT code (102 atoms): 645 s on 16 vCPUs (AMD EPYC)."]}